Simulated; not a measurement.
{"formula": "Sc8Te3", "space_group": "C2/m", "property": "surface energy and work function", "of": {"face": "(0 0 1)", "terminations": ["2 Sc, with Te at 0.54 Å beneath it as cut", "Te, with Sc at 0.64 Å and ScTe at 1.66 Å beneath it as cut"]}, "method": {"name": "r²SCAN on a slab", "program": "dft", "known_error": "In our r²SCAN tests on four faces of Fe and Ni, work functions were 0.25 to 1.0 eV too low, and Fe's mean surface energy matched measurement; other magnets' are untested."}, "notes": ["Those differ slightly, which adds to the error of any difference between the runs, and can by itself fail a check.", "The slab was started in the crystal's magnetic order, and no other was tried at the face.", "The surface stress is rough: in our test on one face of a metal, it went from 0.8 to 1.9 N/m with the mesh and the thickness.", "The cut breaks 21.4 Sc–Te (2.96 to 3.06 Å) and 8.9 Sc–Sc (3.74 to 3.80 Å) bonds per nm², for the two new faces together.", "The slab's two sides differ, so its energy and stress are their means, and any pair of numbers is in the order of the terminations.", "The slab is bare and stoichiometric. A learned potential (PET-OMat) chose its cut and starting positions, from which r²SCAN relaxed it, with its middle held. A reconstruction may have been missed, and no other thickness was tried.", "The values leave out spin–orbit coupling."], "caution": "The crystal's structure or ground state is in some doubt; see the notes after the results.", "structure": {"cell": {"a": 29.044, "b": 3.86, "c": 22.417, "beta": 122.62}, "sites": [["Sc", "4i", 0.0073, 0, 0.4124], ["Sc", "4i", 0.0116, 0, 0.932], ["Sc", "4i", 0.0619, 0, 0.7846], ["Sc", "4i", 0.1509, 0, 0.69], ["Sc", "4i", 0.1676, 0, 0.348], ["Sc", "4i", 0.2017, 0, 0.9709], ["Sc", "4i", 0.2392, 0, 0.5424], ["Sc", "4i", 0.2773, 0, 0.8972], ["Sc", "4i", 0.288, 0, 0.3668], ["Sc", "4i", 0.3023, 0, 0.7453], ["Sc", "4i", 0.3282, 0, 0.1545], ["Sc", "4i", 0.3664, 0, 0.5627], ["Sc", "4i", 0.4077, 0, 0.0888], ["Sc", "4i", 0.426, 0, 0.9312], ["Sc", "4i", 0.4373, 0, 0.4466], ["Sc", "4i", 0.4602, 0, 0.785], ["Te", "4i", 0.0562, 0, 0.3267], ["Te", "4i", 0.1048, 0, 0.1868], ["Te", "4i", 0.1303, 0, 0.5377], ["Te", "4i", 0.1308, 0, 0.0301], ["Te", "4i", 0.2595, 0, 0.2207], ["Te", "4i", 0.4251, 0, 0.3069]], "relaxed_in": "r²SCAN", "starting_structure": "a calculated one from the Materials Project", "slab": {"atoms": 44, "thickness_A": 18.9, "surface_cell": {"a": 3.86, "b": 14.65, "gamma": 97.6}}}, "values": {"mean_surface_energy_J_per_m2": 0.94, "work_function_eV": [3.44, 3.8], "mean_tensile_surface_stress_averaged_over_directions_N_per_m": 0.3, "outer_atoms_move_out_from_slab_middle_A": [{"Sc": {"least": -0.23, "greatest": -0.03}}, {"Te": 0.08}]}, "ground_state": {"method": "r²SCAN", "program": "dft", "energy_above_hull_meV_per_atom": 0, "magnetic_order": "ferrimagnetic", "kind_of_order_is_decided_in_this_method": false}, "notes_on_the_results": {"notes": ["Another cut of this face gives 0.96 J/m², as the mean of its two sides.", "The remaining notes are on the crystal's structure and ground state.", "The magnetic order is undecided, since the lowest states are too close to rank with confidence. DFT often gives a metal weak moments that the real one lacks, so this one's may not be real."]}, "run_times": {"this_property": ["The learned potential PET-OMat, first guess at the structure, which DFT may not use (44 atoms): 12 s on 4 vCPUs (Intel Xeon).", "The learned potential PET-OMat, screening and relaxations of candidate slabs, 3 runs (at most 96 atoms): from 2.1 min (1 face) to 7.5 min (10 faces) on 16 vCPUs, summing to 12 min.", "r²SCAN relaxation in a fixed cell, 5 runs (44 atoms, spin-polarised, cell with vacuum, 5 steps): from 9.5 min (20 k-points) to 21 min (30 k-points) on 16 vCPUs (AMD EPYC), summing to 63 min.", "r²SCAN relaxation in a fixed cell (88 atoms, 15 k-points, spin-polarised, cell with vacuum, 11 steps): 70 min on 32 vCPUs (AMD EPYC).", "r²SCAN single point, with its SCF unconverged (44 atoms, 56 k-points, spin-polarised, cell with vacuum): 3.1 h on 16 vCPUs (AMD EPYC).", "r²SCAN single point (44 atoms, 56 k-points, spin-polarised, cell with vacuum): 2.9 h on 32 vCPUs (Intel Xeon).", "r²SCAN single point, 7 runs (44 atoms, spin-polarised): from 8.9 min (42 k-points, cell with vacuum) to 20 min (224 k-points) on 16 vCPUs (AMD EPYC), summing to 95 min.", "r²SCAN single point, 2 runs (88 atoms, spin-polarised): 16 min (112 k-points) and 28 min (28 k-points, cell with vacuum) on 32 vCPUs.", "Together these used 248 vCPU-hours.", "These runs were for 6 cuts of its faces together."]}}